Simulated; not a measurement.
{"formula": "Bi3MnS6", "space_group": "P2_1/m", "property": "orbital make-up of the electronic states", "method": {"name": "r²SCAN, with Löwdin's projections of the states", "program": "our DFT code", "known_error": "In our tests on 61 crystals, our DFT code and VASP agreed within 0.05 eV on a centre and 1 point on a share nine times in ten, but another choice of orbitals often changes a share by 10 to 60% of itself, and typically moves a centre by 0.1 eV, or by 0.3 for an early metal's d and 0.7 for a metal's p."}, "notes": ["Our DFT code projects the states on free atoms' orbitals, made orthogonal by Löwdin's method, and our own script averages over energy, so counts and shares are approximate.", "A shell's centre is the mean energy of the middle 80% of its filled states, over all its element's atoms, and its marks are the means around their 10% and 90% points. Its count includes its share of the bonds, so a formally empty shell has one too.", "Energies are from the valence-band top, and states are counted down to −12 eV, or −17 for Bi 6s, Bi 6p and S 3p. A shell may have gaps between its marks, so its centre is a mean and needn't be a level. Weight in a distant band can pull a mark far out, and the centre too.", "The shares of the highest filled and the lowest empty state are means over any states that are degenerate with them. Those within 0.3 eV can differ, since a flatter band nearby can outweigh that state.", "The rest of the states lies in shells that aren't named, such as most elements' outer s, or in no orbital, as between the atoms. Most metals' empty p shells aren't projected on, so their neighbours' counts and shares take in part of that weight.", "These states are calculated without spin–orbit coupling, which would split Bi 6p.", "The remaining notes are on the crystal's structure and ground state.", "r²SCAN can choose the wrong magnetic order, or give one to a crystal that really has none."], "caution": "The crystal's structure or ground state is in some doubt; see the notes after the results.", "structure": {"cell": {"a": 9.739, "b": 3.939, "c": 13.117, "beta": 100.57}, "sites": [["Bi", "2e", 0.1162, 0.25, 0.1189], ["Bi", "2e", 0.3745, 0.25, 0.8719], ["Bi", "2e", 0.654, 0.25, 0.4273], ["Mn", "2e", 0.0228, 0.25, 0.617], ["S", "2e", 0.1266, 0.25, 0.472], ["S", "2e", 0.4388, 0.25, 0.0938], ["S", "2e", 0.488, 0.25, 0.6798], ["S", "2e", 0.8242, 0.25, 0.3012], ["S", "2e", 0.8488, 0.25, 0.0406], ["S", "2e", 0.8823, 0.25, 0.7407]], "relaxed_in": "r²SCAN", "starting_structure": "a calculated one from the Alexandria database"}, "values": {"filled_shells": {"Bi 6s": {"electrons_per_atom": 1.9, "centre_eV": -10.27, "lower_mark_eV": -13.8, "upper_mark_eV": -3.9}, "Bi 6p": {"electrons_per_atom": 2.2, "centre_eV": null, "lower_mark_eV": null, "upper_mark_eV": -1.7}, "Mn 3d": {"electrons_per_atom": 5.2, "centre_eV": -3.04, "lower_mark_eV": -4.4, "upper_mark_eV": -1.1}, "S 3p": {"electrons_per_atom": 4.7, "centre_eV": -2.49, "lower_mark_eV": -5.0, "upper_mark_eV": -0.7}}, "shares_within_0.3_eV_of_the_valence_band_top_percent": {"S 3p": 70, "Mn 3d": 20, "Bi 6s": 3, "Bi 6p": 3, "the rest": 3}, "shares_within_0.3_eV_of_the_conduction_band_bottom_percent": {"S 3p": 56, "Mn 3d": 28, "Bi 6p": 8, "Bi 6s": 2, "the rest": 6}, "shares_of_the_highest_filled_state_percent": {"S 3p": 66, "Mn 3d": 31, "Bi 6p": 2, "the rest": 2}, "shares_of_the_lowest_empty_state_percent": {"S 3p": 46, "Mn 3d": 29, "Bi 6p": 13, "Bi 6s": 3, "the rest": 10}}, "ground_state": {"method": "r²SCAN", "program": "our DFT code", "energy_above_hull_meV_per_atom": 62, "magnetic_order": "antiferromagnetic"}, "notes_on_the_results": {"notes": ["Part of Bi 6p lies far down, among the s bands, which pull its lower mark down to −12.2 eV, and can pull its centre too, which comes out at −4.28 eV, so neither is given as a value.", "The remaining notes are on the crystal's structure and ground state.", "Without a U, the gap in r²SCAN of a compound with moments on an open d shell can be several times too narrow."]}, "run_times": {"this_property": ["Our DFT code, r²SCAN single point with density of states (20 atoms, 72 k-points, 420-point k-mesh for the density of states, spin-polarised): 4.2 min on 16 vCPUs (AMD EPYC)."]}}